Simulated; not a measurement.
{"formula": "BaNd2PtO5", "space_group": "P4/mbm", "property": "effective masses", "method": {"name": "r²SCAN without spin–orbit coupling or phonons, as the bare bands' conductivity masses, averaged over each edge's carriers at 300 K", "program": "Our DFT code and BoltzTraP2 26.3.1", "known_error": "We have no test on the edges of a gap that may lie between d levels, whose masses depend strongly on the functional."}, "notes": ["A carrier's mass is the harmonic mean over directions.", "The distance to the next band is the least at one k-point, among the states within 0.1 eV of the edge.", "Spin–orbit coupling on its heavy atoms can change the masses markedly.", "Real 4f levels, which are left out, can lie within the gap, and then take the place of a band edge.", "The remaining notes are on the crystal's structure and ground state.", "Nd is calculated as trivalent, with its 4f electrons held in the core, so their moment and levels are left out. Its PAW file is pslibrary's, regenerated with an added f projector that was set by agreement with VASP.", "The gap in r²SCAN is usually too narrow, but the 4f levels that are left out, above all Pr's and Tb's, can really lie inside a wide gap, and make the real one narrower still.", "With spin–orbit coupling a gap in r²SCAN is usually too narrow, so it needn't be nearer the real one than the gap without.", "The ground state's values with spin–orbit coupling are our DFT code's without it, plus the changes that VASP finds in r²SCAN, since our DFT code can't add it with our PAW files that hold 4f electrons in the core."], "caution": "The crystal's structure or ground state is in some doubt; see the notes after the results.", "values": {"electron_mass_mₑ": 0.74, "electron_masses_by_direction_mₑ": {"in the ab plane": 0.67, "along c": 0.91}, "electron_density_of_states_mass_mₑ": 1.2, "effective_density_of_conduction_states_at_300_K_per_cm3": 3.2e+19, "conduction_bottom_at": "M", "distance_to_the_next_conduction_band_eV": 0.0, "hole_mass_mₑ": 2.5, "hole_masses_by_direction_mₑ": {"in the ab plane": 5.1, "along c": 1.2}, "hole_density_of_states_mass_mₑ": 3.3, "effective_density_of_valence_states_at_300_K_per_cm3": 1.5e+20, "valence_top_at": "Z", "distance_to_the_next_valence_band_eV": 0.03}, "structure": {"cell": {"a": 6.781, "c": 5.937}, "sites": [["Ba", "2a", 0, 0, 0], ["Nd", "4h", 0.1732, 0.6732, 0.5], ["Pt", "2d", 0, 0.5, 0], ["O", "2b", 0, 0, 0.5], ["O", "8k", 0.3603, 0.8603, 0.2525]], "relaxed_in": "r²SCAN", "starting_structure": "a measured one from the Crystallography Open Database"}, "ground_state": {"method": "r²SCAN", "program": "our DFT code", "energy_above_hull_meV_per_atom": 0, "magnetic_order_without_4f_moments": "none"}, "notes_on_the_results": {"notes": ["Two bands meet at the conduction bottom.", "The remaining notes are on the crystal's structure and ground state.", "The crystal's relaxation began in space group P-4b2 with 18 atoms in the primitive cell, and ended within 0.03 Å of the higher symmetry of space group P4/mbm.", "The ground state's band edges weren't searched for again with spin–orbit coupling, so its gap with that may be too wide."]}, "run_times": {"this_property": ["Our DFT code, r²SCAN single point with band energies (18 atoms, 36 k-points, bands at 30 k-points): 17 s on 4 vCPUs (AMD EPYC).", "Our DFT code, r²SCAN single point with band energies, 5 runs (18 atoms, 36 k-points): from 12 s (bands at 56 k-points) to 44 s (bands at 320 k-points) on 16 vCPUs (AMD EPYC), summing to 2.2 min.", "BoltzTraP2, band interpolation and Boltzmann transport (18 atoms, 8 bands, 459 irreducible k-points): 11 s on 4 vCPUs (AMD EPYC).", "Together these used 38 vCPU-minutes."]}}